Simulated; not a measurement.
{"material": "amorphous SiO₂/largely crystalline HfO₂ with an oxide layer of 50% Ce and 50% Y", "family": "dipole layers between amorphous silica and largely crystalline hafnia", "design": {"dopant": "Y", "codopant": "Ce", "share": 50}, "added_cations_1e14_per_cm2": {"Ce": 3.63, "Y": 3.63}, "method": "Learned potentials made this structure. NEP89 quenched the two films, and PET-MAD relaxed them, and then, with every mass set to 25 u, melted the middle of the stack at 5000 K, held it at 3200 K for 4.5 ps, cooled it to 1400 K in 9 ps and then to 100 K, and relaxed it. r²SCAN at 500 eV (PAW, Γ point, dipole correction) then relaxed it for up to 12 steps, towards 0.12 eV/Å. Atoms tagged 0 stayed where the potentials put them, and those tagged 2 moved as one body. The undoped stacks' and crystalline oxides' values were calculated beforehand in the DFT code, with the same PAW files. A threshold shift is the vacuum step of a blank, which is the same stack with a layer of HfO₂, less this stack's.", "check_against_measurements": "This method missed its check: for six elements, differences between mean shifts were 0.32 V off, where 0.25 was allowed and predicting no change gives 0.44. That supports a large change's direction, and not its size. The other quantities are unchecked. No measured shift was compared for Ce. Measured with Y alone, in other stacks: −0.14 V for 0.1 nm of its oxide, and −0.22 V for 0.7 nm (Zheng et al., IEEE Transactions on Electron Devices, 2022).", "limits": "There is no silicon channel, gate metal or fixed charge, and the layer was put at the interface by hand. The potentials have no explicit long-range electrostatics. PET-MAD's energies favour large dipoles more than r²SCAN's do, so it probably exaggerates differences between layers. The slab's free faces can set its gap. The melt's height is fixed by an assumed volume for each oxide, which the added thickness mostly repeats.", "note": "This is one small glass. Its step scatters from glass to glass by 0.6 to 1.2 V, depending on the layer, so only the mean of many is a prediction. A state's shares are as the DFT code divides it among the atoms, and another division would give other shares.", "zero_of_the_shifts": "The blank only adds HfO₂ to HfO₂, which should shift nothing, yet its vacuum step lies 0.26 ± 0.05 V from that of the stack with no layer, for an unknown cause. So the zero of these shifts is unsure by about that much, and those from the blank were mostly more negative than the measured ones.", "threshold_shift_of_all_cells_V": {"mean": -0.413, "standard_error": 0.062, "cells": 125, "mean_from_the_stack_with_no_layer": -0.145}, "r2SCAN": {"vacuum_step_hafnia_less_silica_eV": -1.337, "slab_gap_eV": 1.763, "highest_filled_state_shares": {"Si": 0.0, "O": 0.95, "Hf": 0.05, "Y": 0.0, "Ce": 0.0}, "lowest_empty_state_shares": {"Si": 0.0, "O": 0.04, "Hf": 0.0, "Y": 0.0, "Ce": 0.96}, "threshold_shift_V": -0.458, "largest_force_left_eV_per_angstrom": 0.115, "dopants": {"Ce": {"effective_coordination_number": 4.49, "oxygen_bond_angstrom": 2.175, "share_of_its_oxygens_on_Si": 0.22, "share_of_its_oxygens_on_Hf": 0.61}, "Y": {"effective_coordination_number": 5.15, "oxygen_bond_angstrom": 2.243, "share_of_its_oxygens_on_Si": 0.5, "share_of_its_oxygens_on_Hf": 0.33}}, "Si_O_Si_bridges": 43, "oxygens_on_one_Si": 10, "O_O_bonds": 0}, "structure_from_the_learned_potentials": {"cell_angstrom": [10.5, 10.5, 29.0], "elements": "Si O O Si O O Si O O O O O O O O O O O Si Si O Si O O O O Si Si O O Si O O Si Si O Si O Si Si O O O O Si Si O O O O O O O Si Si O O O Si Si Si O O Si O O O Si O O O Si O O O O Hf O O O O Hf O O O O Hf O O O O O O Hf O Hf O O Hf O O O O Hf Hf Hf Hf Hf O Hf Hf Hf Hf O Hf Hf Hf O Hf O O O O Hf O Hf O O O O O O O O O O Hf O O Hf O Hf O O O O O O O O Y Y Ce Y Ce Y O Ce O O O O O O Ce O", "tags": "0010011010001101100100001001101110110010011110000110110111001001011101011112112111121122221212222122122211212111212211221112211122121222112221121111111111111111111111", "positions_angstrom": [[9.808, 4.388, 5.848], [6.827, 3.411, 7.642], [6.084, 2.016, 15.441], [0.954, 9.727, 6.295], [6.502, 7.398, 5.299], [5.151, 6.92, 9.647], [2.935, 4.458, 8.967], [2.878, 5.903, 8.204], [8.024, 7.485, 9.679], [0.759, 0.532, 5.309], [5.803, 4.938, 5.851], [9.678, 7.114, 7.303], [6.65, 8.479, 11.482], [4.807, 9.882, 10.283], [9.866, 4.404, 7.462], [3.067, 8.38, 9.008], [0.014, 9.063, 15.786], [4.779, 7.23, 7.136], [6.358, 0.833, 6.283], [9.924, 1.429, 13.945], [8.28, 4.0, 5.453], [10.03, 7.358, 5.74], [0.396, 3.266, 5.355], [7.738, 0.859, 7.182], [6.29, 3.879, 10.247], [0.888, 8.255, 5.614], [6.811, 3.658, 6.045], [1.286, 5.581, 11.038], [2.301, 9.618, 11.221], [4.859, 0.7, 6.999], [0.119, 4.206, 8.86], [1.6, 7.022, 11.677], [5.977, 3.696, 12.997], [3.263, 0.778, 7.434], [5.802, 3.188, 8.883], [2.685, 4.825, 10.569], [3.914, 7.117, 8.479], [10.159, 9.804, 7.317], [5.515, 0.806, 10.589], [6.037, 6.415, 6.494], [4.265, 3.652, 8.46], [9.912, 3.248, 9.986], [5.734, 1.619, 9.221], [1.609, 3.641, 8.55], [6.491, 7.198, 10.588], [0.844, 1.93, 6.16], [7.196, 6.24, 7.653], [6.655, 10.052, 5.302], [10.175, 5.834, 5.173], [4.583, 1.633, 11.652], [0.344, 5.622, 9.688], [2.39, 1.992, 6.723], [10.303, 8.989, 11.946], [3.249, 9.727, 9.89], [7.415, 8.677, 5.696], [6.942, 0.672, 11.344], [0.805, 0.54, 14.243], [2.996, 0.621, 9.049], [9.21, 0.554, 7.829], [8.287, 7.394, 8.071], [9.816, 3.444, 11.596], [6.299, 2.237, 5.438], [8.869, 8.301, 5.052], [1.318, 8.584, 12.135], [10.222, 1.77, 7.36], [8.308, 3.826, 11.998], [10.227, 2.102, 12.457], [6.762, 4.338, 11.734], [7.6, 8.695, 7.339], [9.024, 0.277, 9.375], [2.43, 9.941, 6.963], [1.319, 9.612, 15.025], [6.298, 2.839, 19.947], [0.617, 6.364, 14.871], [2.795, 4.624, 16.12], [6.302, 9.07, 23.937], [6.312, 4.412, 18.483], [6.388, 8.051, 19.984], [2.804, 9.072, 23.939], [9.738, 2.81, 20.016], [0.968, 8.315, 18.2], [9.871, 9.56, 18.733], [6.343, 10.221, 16.56], [4.549, 6.667, 21.934], [6.728, 5.937, 11.592], [4.138, 0.585, 18.032], [4.547, 2.669, 23.511], [9.8, 6.631, 23.895], [1.05, 9.392, 22.125], [2.8, 3.818, 23.948], [9.815, 8.101, 20.158], [6.298, 1.376, 23.881], [2.749, 5.616, 20.264], [2.801, 0.007, 22.405], [1.043, 1.421, 21.926], [6.302, 0.007, 22.408], [4.546, 1.416, 21.925], [2.776, 8.117, 19.971], [9.802, 0.011, 22.411], [9.802, 9.074, 23.943], [9.806, 5.519, 20.281], [4.552, 9.39, 22.119], [8.051, 1.42, 21.929], [4.552, 7.923, 23.515], [1.043, 1.748, 19.793], [8.027, 1.741, 19.809], [1.048, 2.669, 23.515], [4.527, 0.452, 15.936], [6.295, 3.818, 23.938], [1.059, 6.966, 19.874], [8.086, 6.923, 19.85], [9.758, 4.298, 18.52], [8.053, 7.923, 23.516], [4.628, 0.21, 13.928], [6.299, 5.258, 22.414], [2.799, 5.258, 22.421], [4.574, 7.057, 19.822], [0.944, 3.113, 18.2], [1.051, 7.925, 23.52], [9.799, 1.378, 23.886], [6.349, 5.542, 20.274], [2.821, 0.261, 20.225], [2.619, 9.84, 16.035], [9.801, 5.261, 22.422], [8.054, 6.669, 21.933], [2.723, 9.58, 18.509], [9.781, 0.295, 20.323], [6.276, 0.285, 20.034], [8.051, 4.143, 22.128], [8.055, 9.392, 22.123], [8.3, 0.417, 18.23], [2.801, 6.63, 23.892], [8.223, 8.35, 18.158], [2.796, 1.376, 23.876], [1.05, 4.144, 22.133], [6.304, 6.627, 23.886], [6.454, 9.47, 18.438], [4.591, 8.576, 18.287], [4.546, 4.14, 22.123], [8.049, 2.672, 23.515], [9.798, 3.82, 23.948], [4.527, 1.728, 19.696], [2.825, 2.79, 19.971], [1.047, 6.672, 21.938], [9.878, 2.515, 15.136], [0.985, 0.34, 18.352], [1.852, 8.826, 13.675], [9.862, 4.798, 16.493], [3.485, 2.052, 15.37], [2.381, 3.285, 13.407], [8.467, 9.551, 10.988], [0.943, 4.217, 14.955], [10.142, 6.915, 16.46], [6.382, 1.455, 13.276], [2.791, 4.383, 18.328], [7.996, 1.53, 16.314], [0.856, 5.765, 18.266], [2.916, 1.432, 13.126], [4.667, 3.145, 18.047], [8.451, 0.754, 14.027], [8.032, 3.023, 18.049], [0.383, 4.627, 12.066], [6.222, 4.678, 16.402], [8.091, 5.628, 18.325], [4.752, 3.895, 15.346], [4.652, 5.74, 18.352]]}, "structure_after_r2SCAN": {"cell_angstrom": [10.5, 10.5, 29.0], "elements": "Si O O Si O O Si O O O O O O O O O O O Si Si O Si O O O O Si Si O O Si O O Si Si O Si O Si Si O O O O Si Si O O O O O O O Si Si O O O Si Si Si O O Si O O O Si O O O Si O O O O Hf O O O O Hf O O O O Hf O O O O O O Hf O Hf O O Hf O O O O Hf Hf Hf Hf Hf O Hf Hf Hf Hf O Hf Hf Hf O Hf O O O O Hf O Hf O O O O O O O O O O Hf O O Hf O Hf O O O O O O O O Y Y Ce Y Ce Y O Ce O O O O O O Ce O", "tags": "0010011010001101100100001001101110110010011110000110110111001001011101011112112111121122221212222122122211212111212211221112211122121222112221121111111111111111111111", "positions_angstrom": [[9.808, 4.388, 5.848], [6.827, 3.411, 7.642], [6.222, 2.308, 15.276], [0.954, 9.727, 6.295], [6.502, 7.398, 5.299], [5.158, 6.933, 9.648], [2.939, 4.465, 8.973], [2.878, 5.903, 8.204], [8.04, 7.51, 9.668], [0.759, 0.532, 5.309], [5.803, 4.938, 5.851], [9.678, 7.114, 7.303], [6.664, 8.514, 11.467], [4.813, 9.908, 10.274], [9.866, 4.404, 7.462], [3.081, 8.391, 9.001], [0.146, 9.368, 15.724], [4.779, 7.23, 7.136], [6.358, 0.833, 6.283], [10.073, 1.587, 13.811], [8.28, 4.0, 5.453], [10.03, 7.358, 5.74], [0.396, 3.266, 5.355], [7.738, 0.859, 7.182], [6.298, 3.917, 10.202], [0.888, 8.255, 5.614], [6.811, 3.658, 6.045], [1.289, 5.66, 11.007], [2.306, 9.657, 11.19], [4.859, 0.7, 6.999], [0.134, 4.272, 8.844], [1.646, 7.086, 11.658], [5.906, 3.84, 12.912], [3.263, 0.778, 7.434], [5.802, 3.186, 8.866], [2.679, 4.867, 10.566], [3.914, 7.117, 8.479], [10.159, 9.804, 7.317], [5.558, 0.818, 10.541], [6.037, 6.415, 6.494], [4.265, 3.652, 8.46], [9.85, 3.363, 9.941], [5.791, 1.612, 9.165], [1.608, 3.65, 8.57], [6.512, 7.248, 10.554], [0.844, 1.93, 6.16], [7.196, 6.24, 7.653], [6.655, 10.052, 5.302], [10.175, 5.834, 5.173], [4.673, 1.76, 11.527], [0.381, 5.703, 9.635], [2.39, 1.992, 6.723], [10.335, 9.026, 12.005], [3.259, 9.744, 9.875], [7.415, 8.677, 5.696], [6.982, 0.664, 11.291], [0.956, 0.711, 14.081], [2.999, 0.64, 9.044], [9.21, 0.554, 7.829], [8.287, 7.394, 8.071], [9.795, 3.532, 11.542], [6.299, 2.237, 5.438], [8.869, 8.301, 5.052], [1.364, 8.645, 12.141], [10.222, 1.77, 7.36], [8.259, 3.765, 12.006], [10.32, 2.185, 12.297], [6.764, 4.404, 11.667], [7.6, 8.695, 7.339], [9.044, 0.281, 9.379], [2.43, 9.941, 6.963], [1.468, 9.836, 14.933], [6.483, 3.261, 19.706], [0.614, 6.636, 14.616], [2.95, 4.953, 15.853], [6.492, 9.499, 23.678], [6.5, 4.815, 18.236], [6.584, 8.465, 19.747], [2.994, 9.502, 23.68], [9.926, 3.208, 19.799], [1.203, 8.713, 18.005], [10.082, 9.944, 18.451], [6.544, 10.532, 16.318], [4.738, 7.096, 21.676], [6.834, 5.988, 11.532], [4.356, 0.974, 17.821], [4.737, 3.099, 23.252], [9.99, 7.06, 23.637], [1.24, 9.821, 21.867], [2.99, 4.247, 23.69], [10.006, 8.504, 19.886], [6.488, 1.806, 23.623], [2.929, 6.024, 19.989], [2.991, 0.436, 22.147], [1.233, 1.851, 21.667], [6.492, 0.437, 22.15], [4.736, 1.846, 21.666], [2.987, 8.52, 19.761], [9.992, 0.44, 22.153], [9.992, 9.504, 23.685], [9.996, 5.93, 20.032], [4.741, 9.819, 21.861], [8.241, 1.85, 21.671], [4.742, 8.353, 23.257], [1.239, 2.139, 19.54], [8.213, 2.134, 19.574], [1.238, 3.098, 23.257], [4.714, 0.75, 15.775], [6.485, 4.247, 23.68], [1.251, 7.365, 19.614], [8.281, 7.332, 19.596], [9.942, 4.665, 18.32], [8.243, 8.353, 23.258], [4.79, 0.42, 13.79], [6.489, 5.687, 22.156], [2.989, 5.688, 22.162], [4.774, 7.46, 19.562], [1.12, 3.502, 17.96], [1.241, 8.355, 23.262], [9.988, 1.808, 23.628], [6.542, 5.962, 20.007], [2.999, 0.688, 19.982], [2.784, 10.141, 15.881], [9.99, 5.69, 22.163], [8.244, 7.099, 21.675], [2.914, 9.962, 18.305], [9.978, 0.691, 20.047], [6.472, 0.704, 19.799], [8.241, 4.573, 21.87], [8.244, 9.822, 21.865], [8.472, 0.796, 17.992], [2.991, 7.06, 23.633], [8.409, 8.73, 17.91], [2.986, 1.805, 23.618], [1.24, 4.574, 21.875], [6.494, 7.057, 23.628], [6.656, 9.863, 18.218], [4.786, 8.965, 18.041], [4.736, 4.57, 21.865], [8.239, 3.101, 23.257], [9.988, 4.25, 23.689], [4.721, 2.156, 19.458], [3.017, 3.211, 19.7], [1.236, 7.101, 21.679], [10.059, 2.733, 14.944], [1.188, 0.744, 18.093], [1.954, 8.928, 13.651], [9.979, 5.058, 16.261], [3.643, 2.34, 15.133], [2.388, 3.49, 13.196], [8.514, 9.563, 11.0], [1.066, 4.499, 14.776], [10.127, 7.181, 16.2], [6.531, 1.639, 13.156], [2.958, 4.798, 18.075], [8.163, 1.91, 16.127], [0.985, 6.163, 17.981], [3.039, 1.668, 13.028], [4.861, 3.552, 17.774], [8.594, 0.938, 13.938], [8.213, 3.412, 17.837], [0.3, 4.765, 12.02], [6.45, 5.034, 16.143], [8.298, 6.034, 18.06], [4.94, 4.211, 15.168], [4.84, 6.139, 18.082]]}, "run_times": ["melt and quench of 2 cells with the learned potential PET-MAD, 64 runs (166 atoms): 2,122 to 6,489 s each on 4 vCPUs (AMD EPYC, Intel Xeon).", "r²SCAN relaxation, 128 runs (166 atoms): 437 to 18,633 s each on 16 vCPUs (AMD EPYC, Intel Xeon).", "HSE06 single point, 4 runs (166 atoms): 492 to 839 s each on 16 vCPUs (AMD EPYC)."]}